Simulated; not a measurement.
{"formula": "Mg4CdTe5", "space_group": "P3m1", "property": "band gap", "method": {"name": "HSE06, without phonons or spin–orbit coupling, but for the values that name the coupling", "program": "dft", "known_error": "In our tests on 150 semiconductors to which it gave 1 to 4 eV, HSE06 missed the measured gap by 0.3 eV on average, and was up to about 1 eV too narrow in ionic ones."}, "notes": ["The change that spin–orbit coupling makes to the gap is from HSE06 made self-consistent with it.", "HSE06's band edges weren't searched for again with the coupling, so its gap with that may really be narrower.", "In our tests on 16 gaps under 4 eV, HSE06 with the coupling was 0.2 eV narrower than measured on average, and it can be 1 eV narrower in an ionic crystal."], "caution": "The crystal's structure or ground state is in some doubt; see the notes after the results.", "structure": {"cell": {"a": 4.57, "c": 37.234}, "sites": [["Mg", "1a", 0, 0, 0], ["Mg", "1a", 0, 0, 0.199], ["Mg", "1a", 0, 0, 0.3981], ["Mg", "1a", 0, 0, 0.5997], ["Mg", "1a", 0, 0, 0.8012], ["Mg", "1b", "1/3", "2/3", 0.0995], ["Mg", "1b", "1/3", "2/3", 0.2986], ["Mg", "1b", "1/3", "2/3", 0.9005], ["Cd", "1b", "1/3", "2/3", 0.498], ["Cd", "1b", "1/3", "2/3", 0.6995], ["Te", "1a", 0, 0, 0.124], ["Te", "1a", 0, 0, 0.323], ["Te", "1a", 0, 0, 0.5247], ["Te", "1a", 0, 0, 0.7261], ["Te", "1a", 0, 0, 0.925], ["Te", "1b", "1/3", "2/3", 0.0245], ["Te", "1b", "1/3", "2/3", 0.2235], ["Te", "1b", "1/3", "2/3", 0.4221], ["Te", "1b", "1/3", "2/3", 0.6236], ["Te", "1b", "1/3", "2/3", 0.8254]], "relaxed_in": "r²SCAN+rVV10", "starting_structure": "a calculated one from the Alexandria database"}, "values": {"band_gap_eV": 2.49, "gap_type": "direct", "valence_top_at": "Γ", "conduction_bottom_at": "Γ", "least_direct_gap_eV": 2.49, "band_gap_with_spin_orbit_eV": 2.2, "least_direct_gap_with_spin_orbit_eV": 2.2}, "ground_state": {"method": "r²SCAN+rVV10", "program": "dft", "energy_above_hull_meV_per_atom": 1, "band_gap_eV": 2.13, "band_gap_with_spin_orbit_eV": 1.87, "magnetic_order": "none"}, "notes_on_the_results": {"notes": ["The remaining notes are on the crystal's structure and ground state.", "The ground state's band edges weren't searched for again with spin–orbit coupling, so its gap with that may be too wide."]}, "run_times": {"this_property": ["HSE06 single point, 2 runs (20 atoms): 23 s (16 k-points) and 45 s (25 k-points) on 16 vCPUs.", "HSE06+SOC single point (20 atoms, 16 k-points): 2.3 min on 32 vCPUs (AMD EPYC).", "Together these used 92 vCPU-minutes."]}}